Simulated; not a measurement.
{"material": "amorphous Si₃N₄", "defect": "interstitial Li", "method": "These results are calculated by density functional theory, in the hybrid HSE06 unless a key names another functional. The film is modelled by 6 periodic cells, with no surface, which were chosen from 32 for a low energy, a wide gap and few dangling bonds. First learned NEP potentials quenched them from the melt at about 20 K/ps and a chosen density, with springs against gas molecules, and the learned PET-MAD-S 1.6 annealed those. r²SCAN then aged each by keeping whichever of over 100 local disturbances lowered it, and r²SCAN+rVV10 relaxed it to zero stress. Plain r²SCAN then relaxed its atoms once more. Each site is a random hollow of a cell. The film only relaxes about the defect, and isn't melted or annealed with it, so an impurity that was there during growth may be bonded otherwise. The search can move the defect by a bond or more, and to another place at each charge. Our plane-wave PAW DFT code relaxed each charge at fixed volume and spin, first in r²SCAN (500 eV) from distorted starts and from the neighbouring charges' structures, and then in HSE06 (450 eV) from the best of those, at Γ. Spin–orbit coupling and zero-point motion are left out. Charged cells have Kumagai and Oba's correction, and vertical levels that of Gake et al., both in our own code, with the film's dielectric constants from perturbation theory in r²SCAN, at Γ in one to three of its cells.", "known_error": "In our tests, mostly on vacancies, H and main-group guests in oxides and nitrides, a site's thermodynamic level in HSE06 moved by 0.05 eV in VASP at the same structures (root mean square), by 0.2 in a cell four times as large, and by 0.2 with 60% more starts, which moved a mean of six sites by 0.1. Most hardly moved, and a few by 1 eV or more. Those starts moved HSE06's vertical levels by 0.4 eV, and formation energies in both HSE06 and r²SCAN by 0.2, apart from two sites in Si₃N₄. Where we compared them, HSE06's gaps of such cells lay from about 1.5 eV under measured ones (SiO₂ and AlN) to about 1 over (Nb₂O₅), so whether a level near an edge is in a real film's gap isn't settled.", "check_against_measurements": "We found no measured level of an identified defect in an amorphous nitride. In HSE06, eleven vertical levels in amorphous oxides were 0.9 eV from measured absorption, photoemission and detrapping energies (root mean square), which misses our bar of 0.6, though an absorption also has the attraction that these leave out. The error in a change was 1.2 eV, against 2.1 for predicting none. HSE06's thermodynamic levels in two silicate glasses failed against redox potentials in melts: under 80% of pairs were in order, and changes were worse than predicting none. A melt compensates each charge and these cells don't, and the errors follow the defect's charge, by about 1 eV for each unit.", "definitions": "A level is the Fermi level at which two relaxed charges are equal in energy, whatever barrier lies between them. A vertical level keeps the atoms of its first charge, and has no attraction between electron and hole. Each method's edges are its own highest filled and lowest empty levels of the same cell with nothing added. They can be tail states, and they and the film's own traps can lie on the miscoordinated atoms that a fast quench leaves. U is the level at which a charge gains an electron less that at which it loses one. It is given only at sites where every carrier is on or beside the defect, and the spin on the Li changes in both steps with no bond between anions made or broken, so its mean needn't be the difference of the mean levels. A carrier counts as spread if under about half of it lies in a sphere of 15 atoms' volume. So small a cell can't hold a shallow, hydrogen-like state. A state with no unpaired electron is spin-restricted. Each method has its own state of each charge, which is the lowest that it found, except that one with a spread carrier has to be 0.7 eV lower to count, and one with a carrier trapped elsewhere 0.5 eV. Charges that weren't tried can be lower, as the film itself can trap further carriers. A bond is any contact within 0.45 Å of the covalent radii's sum that no third atom bridges at over 80°. Formation energies have the Fermi level at the method's own valence edge, and exchange atoms with bcc Li. They leave out what the glass itself gained, where undoing the defect shows a gain. If the Li held all the change, its formal valence would be the charge. An atom's spin or share is that in its Voronoi cell.", "charges_tried": ["+1", "0"], "site": "5 of 6", "place_angstrom": [4.87, 4.62, 1.65], "the_host_cells_atoms_by_number_of_bonds_in_r2scan": {"N": {"3": 62, "4": 2}, "Si": {"4": 46, "5": 2}}, "structure_before_relaxing_made_from_the_r2scan_host": {"lattice_angstrom": [[10.525, -0.231, 0.111], [-0.231, 10.888, -0.115], [0.111, -0.115, 10.634]], "positions_angstrom": {"N1": [6.14, 2.13, 5.63], "N2": [4.15, 8.65, 9.41], "N3": [0.0, 9.87, 6.11], "N4": [9.1, 1.1, 1.69], "N5": [2.66, 4.14, 2.03], "N6": [0.7, 3.73, 5.88], "N7": [0.6, 5.98, 2.21], "N8": [2.1, 9.37, 7.78], "N9": [10.3, 8.04, 4.06], "N10": [5.44, 8.87, 4.57], "N11": [0.12, 5.37, 7.87], "N12": [2.52, 6.54, 8.42], "N13": [10.25, 6.74, 10.46], "N14": [2.95, 8.1, 3.12], "N15": [2.86, 10.4, 5.28], "N16": [4.92, 2.4, 8.09], "N17": [0.61, 7.28, 6.35], "N18": [9.26, -0.08, 9.71], "N19": [9.66, 2.34, 9.97], "N20": [4.09, 3.38, 10.2], "N21": [3.01, 10.22, 1.38], "N22": [3.93, 6.18, 0.25], "N23": [1.98, 7.76, 0.43], "N24": [7.97, 9.68, 3.12], "N25": [8.22, 8.2, 5.68], "N26": [0.35, 0.19, 3.72], "N27": [6.12, 10.61, 1.55], "N28": [1.26, 1.12, 6.49], "N29": [5.15, 4.62, 6.05], "N30": [10.47, 2.83, 3.38], "N31": [7.03, 5.16, 3.85], "N32": [1.1, 1.26, 0.99], "N33": [8.49, 5.02, 9.68], "N34": [3.44, 2.35, 5.84], "N35": [2.41, 1.85, 3.49], "N36": [1.78, 5.57, 4.56], "N37": [8.13, 8.81, 0.47], "N38": [6.83, 9.54, 8.66], "N39": [6.42, 5.4, 0.99], "N40": [5.69, 7.95, 1.97], "N41": [5.95, 7.3, 7.39], "N42": [8.55, 3.98, 1.61], "N43": [3.24, 7.78, 5.89], "N44": [8.38, 3.35, 5.62], "N45": [6.32, 7.19, 10.03], "N46": [8.67, 6.76, 2.26], "N47": [4.72, 10.14, 7.23], "N48": [7.15, 2.58, 10.06], "N49": [4.84, 0.74, 3.73], "N50": [4.03, 1.66, 1.36], "N51": [7.44, 1.88, 3.26], "N52": [3.21, 0.65, 9.47], "N53": [7.64, 5.71, 6.67], "N54": [7.04, 10.66, 5.75], "N55": [5.97, 4.81, 8.76], "N56": [2.23, 3.36, 8.13], "N57": [9.67, 5.49, 4.77], "N58": [7.55, 1.21, 7.78], "N59": [4.93, 3.42, 3.47], "N60": [4.44, 6.27, 3.86], "N61": [1.66, 4.91, 10.36], "N62": [8.75, 7.65, 8.43], "N63": [0.15, 9.09, 1.59], "N64": [9.34, 1.27, 5.51], "Si65": [6.0, 5.54, 7.22], "Si66": [1.6, 10.38, 6.49], "Si67": [8.34, 9.19, 9.41], "Si68": [9.95, 9.41, 3.14], "Si69": [3.11, 4.68, 0.42], "Si70": [2.07, 8.8, 1.75], "Si71": [3.39, 1.04, 4.69], "Si72": [2.76, 0.76, 0.57], "Si73": [5.68, 3.25, 9.38], "Si74": [6.94, 5.61, 9.91], "Si75": [6.44, 10.62, 7.35], "Si76": [1.4, 4.75, 3.05], "Si77": [4.68, 0.23, 2.08], "Si78": [8.56, 3.54, 10.53], "Si79": [7.62, 5.35, 2.2], "Si80": [7.73, 0.42, 2.46], "Si81": [8.31, 1.43, 9.26], "Si82": [0.03, 0.45, 5.46], "Si83": [3.52, 10.02, 8.53], "Si84": [10.05, 1.04, 0.24], "Si85": [0.92, 6.4, 0.55], "Si86": [4.72, 7.88, 3.34], "Si87": [3.43, 2.38, 8.95], "Si88": [5.4, 6.75, 0.8], "Si89": [5.9, 2.08, 3.99], "Si90": [7.67, 7.37, 7.05], "Si91": [4.92, 2.91, 6.47], "Si92": [7.75, 1.63, 6.09], "Si93": [7.14, 9.31, 4.81], "Si94": [3.21, 7.25, 9.87], "Si95": [9.61, 6.15, 8.97], "Si96": [9.91, 2.84, 5.18], "Si97": [3.59, 2.8, 2.58], "Si98": [9.41, 7.81, 1.01], "Si99": [4.15, 9.3, 5.74], "Si100": [8.1, 4.95, 5.23], "Si101": [0.47, 5.53, 5.91], "Si102": [5.34, 4.91, 4.3], "Si103": [8.87, 2.61, 2.54], "Si104": [2.08, 7.7, 7.17], "Si105": [0.91, 1.52, 2.78], "Si106": [9.96, 6.51, 3.39], "Si107": [2.89, 6.87, 4.43], "Si108": [6.92, 9.07, 1.65], "Si109": [1.61, 4.97, 8.63], "Si110": [10.02, 8.13, 5.72], "Si111": [5.72, 8.21, 8.82], "Si112": [1.89, 2.71, 6.55], "Li113": [4.87, 4.62, 1.65]}}, "gap_in_hse06_ev": 4.1, "gap_in_r2scan_ev": 3.12, "levels": [{"charges": "+1/0", "above_valence_edge_in_hse06_ev": 2.61, "below_conduction_edge_in_hse06_ev": 1.49, "above_valence_edge_in_r2scan_ev": 1.92, "notes_on_hse06": ["Here a carrier lies mainly on the film's atoms beyond the defect's first neighbours at charge 0, in a trap that the film has anyway or that the defect made."]}], "states_in_hse06": [{"charge": "+1", "unpaired_electrons": 0, "lowest_of_the_charges_tried_at_fermi_levels": "below 2.61 eV", "formation_energy_in_r2scan_ev": -2.53, "correction_included_in_hse06_ev": 0.29, "bonds_of_the_added_Li": "N at 2.13, N at 2.31, N at 2.31, N at 2.37 Å", "unpaired_electrons_tried_in_either_method": [0], "starts": {"HSE06": 1, "r²SCAN": 7}, "largest_force_ev_per_angstrom": 0.025, "relaxed_positions_of_atoms_that_moved_over_0.15_angstrom": {"Li113": [5.89, 3.1, 1.25]}}, {"charge": "0", "unpaired_electrons": 1, "carriers": "some trapped elsewhere in the film", "lowest_of_the_charges_tried_at_fermi_levels": "above 2.61 eV", "formation_energy_in_r2scan_ev": -0.61, "bonds_of_the_added_Li": "N at 2.14, N at 2.32, N at 2.32, N at 2.39 Å", "atoms_with_most_spin": [{"atom": "Si76", "spin": 0.57, "from_the_added_atom_angstrom": 5.0, "bonds": "N at 1.74, N at 1.77, N at 1.78 Å"}], "unpaired_electrons_tried_in_either_method": [1], "starts": {"HSE06": 2, "r²SCAN": 15}, "largest_force_ev_per_angstrom": 0.018, "relaxed_positions_of_atoms_that_moved_over_0.15_angstrom": {"N4": [8.97, 1.03, 1.61], "N5": [2.82, 4.24, 2.01], "N30": [10.21, 2.56, 3.42], "N36": [1.84, 5.71, 4.65], "N51": [7.31, 1.8, 3.2], "N64": [9.34, 1.27, 5.68], "Si76": [1.58, 4.84, 3.13], "Li113": [5.87, 3.09, 1.24]}}]}